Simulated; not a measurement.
{"formula": "GaP3O9", "space_group": "P2_1/c", "property": "surface energy and band edges", "of": {"face": "(0 1 1)", "termination": "half a plane of Ga2O6, with P at 0.75 Å beneath it as cut"}, "method": {"name": "r²SCAN on a slab, with HSE06 for the band edges that are marked so", "program": "dft", "known_error": "In our tests on ten faces, ionisation energies were on average 0.4 eV off in HSE06 and 0.8 in r²SCAN, and up to 1.1 and 1.7 too low (MgO), and seven faces' affinities 0.3 and 0.4 eV off on average, and up to 0.9 and 1.2; the surface energy is untested."}, "notes": ["The band edges are the crystal's own, and leave out the face's states in the gap.", "The cut leaves half of one plane on each side, and a face that ends in a whole plane can have very different values.", "The cut breaks 5.6 Ga–O (1.93 to 1.95 Å) bonds per nm², for the two new faces together.", "The slab is bare and stoichiometric. A learned potential (PET-OMat) chose its cut and starting positions, from which r²SCAN relaxed it, with its middle held. A reconstruction may have been missed.", "The remaining notes are on the crystal's structure and ground state.", "The gap in r²SCAN is typically 20 to 30% too narrow, by our tests."], "caution": "Some of these results are doubtful; see the notes after them.", "values": {"surface_energy_J_per_m2": 0.75, "ionisation_energy_eV": 8.74, "electron_affinity_eV": 2.51, "ionisation_energy_hse06_eV": 9.63, "electron_affinity_hse06_eV": 2.21, "gap_at_face_eV": 1.49, "filled_surface_states_above_valence_top_eV": 1.92, "empty_surface_states_below_conduction_bottom_eV": 2.83, "tensile_surface_stress_averaged_over_directions_N_per_m": 1.0, "outer_atoms_move_out_from_slab_middle_A": {"O": {"least": -0.01, "greatest": 0.09}, "Ga": -0.58}}, "structure": {"cell": {"a": 6.204, "b": 15.243, "c": 8.303, "beta": 105.77}, "sites": [["Ga", "4e", 0.1179, 0.1377, 0.3779], ["P", "4e", 0.149, 0.0444, 0.7208], ["P", "4e", 0.2043, 0.1615, 0.0171], ["P", "4e", 0.413, 0.613, 0.207], ["O", "4e", 0.055, 0.0111, 0.34], ["O", "4e", 0.0635, 0.1535, 0.1356], ["O", "4e", 0.1609, 0.0748, 0.9057], ["O", "4e", 0.1745, 0.1221, 0.6188], ["O", "4e", 0.1801, 0.2385, 0.9052], ["O", "4e", 0.1967, 0.6599, 0.1425], ["O", "4e", 0.3702, 0.5142, 0.2545], ["O", "4e", 0.432, 0.1123, 0.4016], ["O", "4e", 0.4641, 0.1531, 0.1141]], "relaxed_in": "r²SCAN", "starting_structure": "a calculated one from the Materials Cloud three-dimensional crystals database, as copied in the data set Massive Atomic Diversity", "slab": {"atoms": 156, "thickness_A": 21.2, "surface_cell": {"a": 6.2, "b": 17.36, "gamma": 97.5}}}, "ground_state": {"method": "r²SCAN", "program": "dft", "energy_above_hull_meV_per_atom": 0, "magnetic_order": "none"}, "notes_on_the_results": {"notes": ["The gap is wider than any in our tests, so the band edges may be off by more than in those.", "The surface stress isn't converged with thickness: a thinner slab gives 0.8 N/m."]}, "run_times": {"this_property": ["The learned potential PET-OMat, first guess at the structure, which DFT may not use (52 atoms): 14 s on 4 vCPUs (AMD EPYC).", "The learned potential PET-OMat, screening and relaxations of candidate slabs, 4 runs: from 3.8 min (at most 128 atoms, 1 face) to 14 min (at most 200 atoms, 6 faces) on 16 vCPUs (Intel Xeon), summing to 31 min.", "r²SCAN relaxation in a fixed cell, 6 runs (cell with vacuum): from 24 s (52 atoms, 6 k-points, 7 steps) to 93 s (156 atoms, 4 k-points, 7 steps) on 16 vCPUs (AMD EPYC), summing to 6.2 min.", "r²SCAN single point, 11 runs: from 14 s (52 atoms, 24 k-points) to 99 s (156 atoms, 8 k-points, cell with vacuum) on 16 vCPUs (AMD EPYC), summing to 7.0 min.", "r²SCAN single point (52 atoms, 4 k-points, cell with vacuum): 26 s on 4 vCPUs (AMD EPYC).", "r²SCAN single point with band energies, 5 runs: from 9 s (52 atoms, 10 k-points, bands at 1 k-point) to 4.4 min (156 atoms, 8 k-points, bands at 17 k-points, cell with vacuum) on 16 vCPUs (AMD EPYC), summing to 9.8 min.", "HSE06 single point with band energies (52 atoms, 10 k-points, bands at 1 k-point): 28 s on 32 vCPUs (AMD EPYC).", "HSE06 single point, 3 runs (cell with vacuum): from 47 s (52 atoms, 4 k-points) to 1.8 min (104 atoms, 2 k-points) on 16 vCPUs (AMD EPYC), summing to 4.2 min.", "Together these used 16 vCPU-hours.", "These runs were for 3 cuts of its faces together."]}}